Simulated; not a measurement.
{"formula": "Ag2AuPSe4", "space_group": "I-4", "property": "effective masses", "method": {"name": "r²SCAN+rVV10 without spin–orbit coupling or phonons, as the bare bands' conductivity masses, averaged over each edge's carriers at 300 K", "program": "The DFT code and BoltzTraP2 26.3.1"}, "notes": ["A carrier's mass is the harmonic mean over directions.", "The distance to the next band is the least at one k-point, among the states within 0.1 eV of the edge.", "A density-of-states mass gives the effective density of states at 300 K, and can lie under the conductivity mass where a band isn't parabolic.", "Spin–orbit coupling on its heavy atoms can change the masses markedly.", "Spin–orbit coupling splits a degenerate valence top, and can make the holes' density-of-states mass lighter.", "Coordinates of k are in the reciprocal axes of the conventional cell.", "The remaining notes are on the crystal's structure and ground state.", "r²SCAN+rVV10 puts Cu's and Ag's filled d levels too high, so such a compound's gap is typically 0.6 to 1.1 eV too narrow, and can close."], "caution": "Some of these results are doubtful; see the notes after them.", "structure": {"cell": {"a": 5.935, "c": 11.111}, "sites": [["Ag", "2a", 0, 0, 0], ["Ag", "2c", 0, 0.5, 0.25], ["Au", "2b", 0, 0, 0.5], ["P", "2d", 0, 0.5, 0.75], ["Se", "8g", 0.2172, 0.2775, 0.6348]], "relaxed_in": "r²SCAN+rVV10", "starting_structure": "a calculated one from the Alexandria database"}, "values": {"electron_mass_mₑ": 0.066, "electron_masses_by_direction_mₑ": {"in the ab plane": 0.057, "along c": 0.092}, "electron_density_of_states_mass_mₑ": 0.057, "effective_density_of_conduction_states_at_300_K_per_cm3": 3.4e+17, "conduction_bottom_at": "Γ", "distance_to_the_next_conduction_band_eV": 1.85, "hole_mass_mₑ": 0.81, "hole_masses_by_direction_mₑ": {"in the ab plane": 0.67, "along c": 1.3}, "hole_density_of_states_mass_mₑ": 3.6, "effective_density_of_valence_states_at_300_K_per_cm3": 1.7e+20, "valence_top_at": "Γ", "distance_to_the_next_valence_band_eV": 0.0}, "ground_state": {"method": "r²SCAN+rVV10", "program": "dft", "energy_above_hull_meV_per_atom": 106, "magnetic_order": "none"}, "notes_on_the_results": {"notes": ["Two bands meet at the valence top, to within 5 meV.", "With spin–orbit coupling the valence top is at a point near k = (0.02, 0.59, 0.01), so the holes' masses may differ from these.", "The gap of these bands, 0.24 eV, is well under HSE06's with spin–orbit coupling, 0.77, so a light band's mass is probably too light."], "on_the_method": {"known_error": "These bands' gap is far from HSE06's, which our tests don't cover, and a light band's mass can then be off by a factor of two or more."}}, "run_times": {"this_property": ["r²SCAN+rVV10 single point with band energies (8 atoms, 128 k-points, bands at 39 k-points): 20 s on 4 vCPUs (AMD EPYC).", "r²SCAN+rVV10 single point with band energies, 5 runs (8 atoms, 128 k-points): from 16 s to 34 s (both of those: bands at 320 k-points) on 16 vCPUs (AMD EPYC), summing to 1.9 min.", "BoltzTraP2, band interpolation and Boltzmann transport (8 atoms, 4 bands, 803 irreducible k-points): 34 s on 4 vCPUs (AMD EPYC).", "Together these used 33 vCPU-minutes."]}}